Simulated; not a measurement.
{"formula": "Ti3IrTe6", "space_group": "R-3", "property": "Mössbauer parameters", "of": {"nucleus": "193Ir"}, "method": {"name": "r²SCAN", "program": "dft", "known_error": "These runs use the DFT code's usual PAW data, as the ground state did."}, "notes": ["The hyperfine field rests on the calculated magnetic order, leaves out its orbital and dipolar parts, which can be as large, and isn't given as a value. It has hardly been tested at this nucleus, and may be several times off.", "Spin–orbit coupling is left out, which can move the gradients at and beside Ir and Te. In our tests it moved some heavy elements' by next to nothing, and Bi's in Bi₂Se₃ by over half.", "The gradients are those of the magnetic state, whose order, uneven filling of the orbitals or slight distortion can give a site a gradient or an asymmetry that the structure's symmetry forbids."], "caution": "The crystal's structure or ground state is in some doubt; see the notes after the results.", "structure": {"cell": {"a": 6.669, "c": 19.055}, "sites": [["Ir", "3a", 0, 0, 0], ["Ti", "3b", 0, 0, 0.5], ["Ti", "6c", 0, 0, 0.1651], ["Te", "18f", -0.0001, 0.3386, 0.0787]], "relaxed_in": "r²SCAN", "starting_structure": "a guess, made by putting other elements into a known structure and scaling its cell"}, "values": {"sites": {"Ir": {"isomer_shift_mm_per_s": -1.77, "quadrupole_splitting_mm_per_s": -0.52, "Vzz_1e21_V_per_m2": -3.36, "asymmetry": 0, "Vzz_axis": "along c", "contact_hyperfine_field_T": null}}}, "ground_state": {"method": "r²SCAN", "program": "dft", "energy_above_hull_meV_per_atom": 118, "magnetic_order": "antiferromagnetic"}, "notes_on_the_results": {"notes": ["The parameters are for atoms at rest. Velocities are for the γ ray of 73 keV. The splitting has the sign of eQVzz, for the ground level's tabulated quadrupole moment Q of +751 mb (Stone, IAEA, INDC(NDS)-0833, 2021).", "At Ir the calculation gives a contact hyperfine field of zero.", "By Löwdin's projections in the DFT code, Ir's d orbitals hold 8.19 electrons, and dxy + dx²−y² − (dxz + dyz)/2 − dz² is +0.04, with z along the axis of Vzz. These counts move charge from anions to cations, so they compare only between sites with like neighbours, and to about 0.03 electron. A positive imbalance makes Vzz more positive, but uneven p orbitals, which aren't counted, often outweigh it.", "The isomer shift is against Ir metal, from the density at the nucleus by a straight line that is fitted to the measured shifts of 7 sites. So few sites make the known error itself unsure, and five of them are complex ions, which we calculated in salts of our own choice.", "The remaining notes are on the crystal's structure and ground state.", "DFT often gives a metal weak moments that the real one lacks, so this one's may not be real."]}, "run_times": {"this_property": ["r²SCAN single point with electric field gradients (20 atoms, 400 k-points, spin-polarised): 2.0 min on 16 vCPUs (Intel Xeon).", "r²SCAN single point with electric field gradients on a coarser k-mesh as a check (20 atoms, 242 k-points, spin-polarised): 96 s on 16 vCPUs (Intel Xeon).", "r²SCAN single point (20 atoms, 256 k-points, spin-polarised): 76 s on 16 vCPUs (AMD EPYC).", "Together these used 78 vCPU-minutes."]}}